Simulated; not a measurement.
{"formula": "(NH4)4HgBr6", "space_group": "P4/mnc", "property": "Bader charges", "method": {"name": "r²SCAN+rVV10, with Bader's analysis of the density", "program": "our DFT code", "known_error": "In our tests on over 100 crystals, our DFT code's and VASP's mean charges of an element differed by 0.01 e in the median, and by about 0.3 e at most, in perchlorates, where our DFT code's match a calculation with all the electrons."}, "notes": ["Sites are numbered by element in the order of the structure's list, and are given only where an element's atoms differ by 0.05 e or more.", "A Bader charge is not an oxidation state: in a salt it's usually smaller, and in an alloy it also counts how the atoms share the space.", "Our own script averages the atoms' charges, and gives any maximum of the density on a bond between two like atoms of a non-metal or metalloid to those atoms.", "The values leave out spin–orbit coupling.", "The remaining notes are on the crystal's structure and ground state.", "In a crystal of molecules, the gap in r²SCAN+rVV10 was typically 35 to 45% narrower than by G₀W₀ in our tests."], "structure": {"cell": {"a": 9.006, "c": 8.802}, "sites": [["N", "8g", 0.1443, 0.6443, 0.25], ["H", "16i", 0.0549, 0.6428, 0.1762], ["H", "16i", 0.142, 0.741, 0.3111], ["Hg", "2a", 0, 0, 0], ["Br", "4e", 0, 0, 0.2883], ["Br", "8h", 0.1352, 0.3246, 0]], "relaxed_in": "r²SCAN+rVV10", "starting_structure": "a calculated one from the Materials Project"}, "values": {"mean_charges_e": {"N": -1.16, "H": 0.48, "Hg": 0.71, "Br": -0.63}, "charges_of_unlike_sites_e": {"Br1": -0.47, "Br2": -0.71}, "mean_basin_volumes_Å3": {"N": 14.9, "H": 3.0, "Hg": 23.0, "Br": 37.7}}, "ground_state": {"method": "r²SCAN+rVV10", "program": "our DFT code", "energy_above_hull_meV_per_atom": 3, "magnetic_order": "none"}, "notes_on_the_results": {"notes": ["The remaining notes are on the crystal's structure and ground state.", "The crystal's relaxation began in space group Pnnm with 54 atoms in the primitive cell, and ended within 0.03 Å of the higher symmetry of space group P4/mnc."]}, "run_times": {"this_property": ["Our DFT code, r²SCAN+rVV10 single point with Bader charges (54 atoms, 54 k-points): 15 s on 16 vCPUs (Intel Xeon)."]}}